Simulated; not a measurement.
{"formula": "Ca2CrF8", "space_group": "P-1", "property": "magnetocrystalline anisotropy and orbital moments", "method": {"name": "r²SCAN with spin–orbit coupling, in the projected form, by second variation", "program": "dft", "known_error": "Our tests hardly cover such a crystal, and so don't give its error. r²SCAN has no unique form for spins that can tilt. On 60 random magnets with small cells, in the DFT code but with older PAW data and coarser k-meshes, the spin–orbit part in its multicollinear form, which we trust less, differed from the projected form's by a median of 21%, and had the other sign for 6. In the projected form, second variation came within 10% of self-consistent runs for 56 of the 58 of those that had both."}, "notes": ["These values belong to the calculated collinear order, which may well not be the real one, and another order would have others.", "An element's sites are numbered as they come in the structure.", "The remaining notes are on the crystal's structure and ground state.", "The crystal's structure is within 0.1 Å of space group C2/m.", "In our tests on five chlorides and bromides, the gap in r²SCAN with a U was up to 1.5 eV too narrow. We have tested no fluoride, whose gap may be several eV too narrow.", "r²SCAN+U can choose the wrong magnetic order, or give one to a crystal that really has none.", "With a U, an order of the d orbitals can distort a crystal far more than it really does."], "caution": "Some of these results are doubtful; see the notes after them.", "values": {"anisotropy_constant_MJ_per_m3": 0.14, "anisotropy_energy_meV_per_magnetic_atom": 0.13, "easy_axis": "[1 0.61 0.51]", "hard_axis": "[−0.92 −0.14 1]", "direction_is_clear_of_the_known_error": null, "spin_magnetisation_T": 0.16, "orbital_moments_μB": {"spins along [1 0.61 0.51]": {"Cr": -0.048}, "spins along [−0.85 1 −0.30]": {"Cr": -0.037}}}, "structure": {"cell": {"a": 4.484, "b": 5.907, "c": 5.937, "alpha": 74.55, "beta": 74.68, "gamma": 73.93}, "sites": [["Ca", "2i", 0.3591, 0.336, 0.3458], ["Cr", "1a", 0, 0, 0], ["F", "2i", 0.1909, 0.5879, 0.5977], ["F", "2i", 0.2347, 0.1214, 0.1144], ["F", "2i", 0.257, 0.6982, 0.0554], ["F", "2i", 0.2585, 0.0472, 0.6924]], "relaxed_in": "r²SCAN+U (U = 1 eV on Cr)", "starting_structure": "a guess, made by putting other elements into another crystal's structure, and relaxing or resizing it with learned potentials"}, "ground_state": {"method": "r²SCAN+U", "program": "dft", "energy_above_hull_meV_per_atom": 0, "magnetic_order": "ferromagnetic", "kind_of_order_is_decided_in_this_method": false}, "notes_on_the_results": {"notes": ["These values may be far off, even in sign, since it is an insulator whose Cr has 2 of one spin's d orbitals, and none of the other's, over 80% full.", "Spin–orbit coupling is added to the collinear state by second variation. In r²SCAN the spin moments within atomic spheres are Cr 1.59, F4 0.03 μB. This calculation leaves out the U, so its moments and gap differ from the ground state's. Without spin–orbit coupling, and on a rough k-mesh, the gap is about 0.9 eV.", "The easiest direction comes out as [1 0.61 0.51]. Spins along [−0.85 1 −0.30] cost 0.129 meV per magnetic atom more, and along [−0.92 −0.14 1], the hardest, 0.459. The barrier between the first two is K = 0.145 MJ/m³. In our tests on insulators semilocal functionals have missed by as much as this K, so which direction is easiest is in some doubt.", "In meV per magnetic atom, the energy along [−0.85 1 −0.30] less that along [1 0.61 0.51] is made of +0.126 from spin–orbit coupling in second variation and +0.002 from the dipolar fields between the atoms (without a sample's shape). Half the change in each element's spin–orbit energy is Ca +0.000, Cr +0.091, F +0.034. That splits what two elements cause together equally between them, and would add up to the first part if second order were exact.", "Orbital moments are means over a site's atoms, projected on orthogonalised (Löwdin) atomic orbitals, in second variation, and positive where parallel to the atom's spin.", "The anisotropy field 2|K|/M would be 2.22 T and the hardness 2.61, but no field, magnetic hardness or energy product is given as a value where μ₀M is under 0.2 T.", "The dipolar part is summed over the spin density of the run without spin–orbit coupling. It leaves out each atom's field on itself, taking an atom to be all the points that lie nearest to it. With touching spheres as the atoms, it would be +0.000 meV per magnetic atom, in place of +0.002.", "In its projected form, r²SCAN sees the spin density only along the direction that is being tested, so a tilt of the spins away from that direction has no exchange field.", "The finest k-mesh has 960 points, with a smearing of 0.05 eV. The directions are compared by their free energies at that smearing. The PAW data and the cutoff, of 627 eV, are the defaults of the DFT code.", "The anisotropy is for 0 K, and includes the dipolar energy. We haven't tested the orbital moments against measurements. The anisotropy belongs to the distorted crystal, and can be quite different in space group C2/m, with which the relaxation began.", "The remaining notes are on the crystal's structure and ground state.", "The crystal's relaxation began in space group C2/m with 11 atoms in the primitive cell, and didn't keep that symmetry.", "The magnetic order is undecided, since the lowest states are too close to rank with confidence."]}, "run_times": {"this_property": ["r²SCAN single point, 2 runs (11 atoms, spin-polarised): 54 s (72 k-points) and 79 s (120 k-points) on 4 vCPUs (Intel Xeon).", "NumPy and SciPy, dipolar sum over the spin density: 12 s on 4 vCPUs (Intel Xeon).", "r²SCAN single point with force-theorem magnetic anisotropy, continued from the converged state (11 atoms, 120 k-points, 960-point k-mesh for the non-self-consistent bands, spin-polarised): 8.2 min on 4 vCPUs (Intel Xeon).", "Together these used 42 vCPU-minutes."]}}